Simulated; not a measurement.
{"material": "amorphous AlSmO₃ on GaN", "family": "amorphous insulators on GaN and silicon carbide", "design": {"channel": "GaN", "host": "Al", "guest": "Sm", "share": 0.5, "nitrogen": 0}, "what": "one cell of amorphous AlSmO₃", "formula": "Al21Sm21O63", "method": "Quenched from the melt with the learned potential PET-MAD, which also gave the vibrations, and relaxed with its cell in r²SCAN (our DFT code). The gap with vibrations is from one snapshot, so its difference from the gap at rest is noisy. A gap is at Γ. It passes over one filled level for every 20 anions, and up to as many empty ones that are spread over fewer than ten atoms. The optical permittivity is from r²SCAN in VASP.", "check_against_measurements": {"summary": "Barriers for holes were compared with 18 photoemission values from three groups, mostly of simple oxides on GaN. A change of insulator within one group's values was 0.63 eV off, against 1.03 eV for predicting no change, but among the metal oxides alone it was hardly better than predicting no change. Barriers for electrons failed the same check (1.6 eV off, no better than no change), and oxynitrides, the interface's own dipole and the other properties are unchecked.", "properties": {"barrier for holes": {"bar": "missed, with an error in a change of 0.63 eV, where 0.5 was allowed and predicting no change gives 1.03", "least_change_taken_as_resolved": "0.65 eV"}}, "failed": {"barrier for electrons": "an error in a change of 1.63 eV, against a bar of 0.50 and 1.60 for predicting no change"}}, "known_limit": "Against 12 measured cases on GaN and SiC, ten of this method's conduction edges were within about 0.8 eV, as often high as low. MgO's was about 3 eV too low, and that of an oxide of Al and Ti 1.5 eV too high. So a change in the barrier for electrons between insulators was no better than predicting none. Where our DFT code holds a lanthanide's 4f shell in the core, it uses pslibrary's PAW files with an added f projector. That projector was set by agreement with VASP, so a repeat in VASP isn't wholly independent.", "caveats": ["The learned potential treated Sm as Y. DFT has Sm with its 4f shell in the core, so the edges leave out any 4f levels.", "By our own rule, a cell is partly crystallised if its cations' strongest Bragg peak is over half a perfect crystal's. Glassy ones have 0.15 to 0.4 of it, and some lie between.", "The hybrid's gaps of these glasses can miss those of real films by about 2 eV either way. Silica's is 9.9 eV against a measured 8.9 (Afanas'ev and Stesmans, 2000), and MgO's barriers on GaN are 2.3 eV for holes and 0.1 for electrons, against a measured 1.2 and 2.8 (Supardan and colleagues, 2019)."], "quench_ps": 13.8, "partly_crystallised": false, "density_g_cm3": 5.202, "optical_permittivity_zz": 3.295, "gap_ev": {"r2scan": 4.07, "hse06": 5.062, "dielectric_dependent_pbe0": 6.285, "dielectric_dependent_pbe0_with_vibrations": 6.122}, "cations": {"Al": {"anions_around": 4.143, "median_bond_angstrom": 1.768}, "Sm": {"anions_around": 6.571, "median_bond_angstrom": 2.372}}, "largest_force_left_ev_angstrom": 0.025, "structure_from_learned_potential": {"lattice_angstrom": [[11.308, 0.0, 0.0], [0.0, 11.308, 0.0], [0.0, 0.0, 11.308]], "sites_fractional": [["Al", 0.9891, 0.2504, 0.541], ["O", 0.6646, 0.6318, 0.0887], ["Al", 0.235, 0.5021, 0.3277], ["Sm", 0.5998, 0.7106, 0.9031], ["Al", 0.2907, 0.6747, 0.9879], ["Sm", 0.5065, 0.2652, 0.051], ["O", 0.6919, 0.4165, 0.6044], ["Sm", 0.1801, 0.1938, 0.8918], ["Sm", 0.9233, 0.9621, 0.6459], ["O", 0.111, 0.3412, 0.5388], ["Sm", 0.1309, 0.0091, 0.4098], ["O", 0.2746, 0.134, 0.4061], ["O", 0.5608, 0.5238, 0.8321], ["O", 0.8193, 0.0623, 0.327], ["O", 0.0117, 0.5656, 0.8673], ["O", 0.0149, 0.1001, 0.5388], ["O", 0.9057, 0.2878, 0.1904], ["Al", 0.5768, 0.0354, 0.5749], ["O", 0.0709, 0.9305, 0.9981], ["O", 0.7837, 0.5346, 0.8976], ["Sm", 0.979, 0.6706, 0.5015], ["Al", 0.1367, 0.0203, 0.1068], ["O", 0.5334, 0.1317, 0.1846], ["Al", 0.6974, 0.8388, 0.6563], ["Al", 0.134, 0.8844, 0.8644], ["O", 0.5275, 0.3111, 0.8545], ["Sm", 0.7472, 0.2336, 0.3061], ["O", 0.5527, 0.893, 0.6418], ["O", 0.8451, 0.5422, 0.4176], ["O", 0.902, 0.08, 0.7993], ["O", 0.6928, 0.7189, 0.2887], ["O", 0.2646, 0.5213, 0.9717], ["Sm", 0.8691, 0.679, 0.7694], ["O", 0.4596, 0.3724, 0.6024], ["Al", 0.2501, 0.6902, 0.7156], ["O", 0.6676, 0.6894, 0.7067], ["Sm", 0.244, 0.7357, 0.4558], ["Sm", 0.2941, 0.263, 0.5526], ["Al", 0.7053, 0.5823, 0.3622], ["O", 0.8494, 0.859, 0.2157], ["O", 0.3164, 0.2962, 0.9952], ["O", 0.3604, 0.5837, 0.7151], ["Al", 0.6204, 0.1941, 0.8135], ["Al", 0.2823, 0.4199, 0.0903], ["O", 0.2887, 0.995, 0.1266], ["Al", 0.9115, 0.5772, 0.984], ["O", 0.4791, 0.8686, 0.8844], ["O", 0.5817, 0.1075, 0.9321], ["Al", 0.7634, 0.7576, 0.1295], ["O", 0.8273, 0.7823, 0.5597], ["O", 0.4635, 0.8547, 0.2027], ["O", 0.227, 0.3227, 0.7535], ["O", 0.7463, 0.2853, 0.8368], ["Sm", 0.485, 0.4195, 0.3582], ["Sm", 0.9805, 0.442, 0.2794], ["O", 0.8723, 0.7291, 0.0015], ["O", 0.8799, 0.317, 0.4439], ["O", 0.0535, 0.0034, 0.2372], ["Sm", 0.3781, 0.4288, 0.8295], ["Sm", 0.7345, 0.8964, 0.3905], ["Sm", 0.488, 0.6625, 0.1921], ["O", 0.1114, 0.1681, 0.0727], ["O", 0.0732, 0.8392, 0.4851], ["O", 0.2784, 0.887, 0.3439], ["Sm", 0.871, 0.9296, 0.9405], ["Al", 0.9617, 0.2135, 0.0648], ["O", 0.2308, 0.7548, 0.8612], ["O", 0.5743, 0.9984, 0.4197], ["O", 0.1347, 0.6283, 0.6309], ["O", 0.7407, 0.9811, 0.5738], ["O", 0.0086, 0.8426, 0.7812], ["Al", 0.8869, 0.2333, 0.8052], ["O", 0.217, 0.013, 0.8217], ["Al", 0.835, 0.4329, 0.5524], ["Al", 0.3061, 0.8555, 0.1927], ["O", 0.3486, 0.6117, 0.3324], ["Al", 0.5942, 0.2977, 0.5779], ["O", 0.2498, 0.7342, 0.1237], ["Al", 0.9011, 0.0027, 0.2099], ["O", 0.8834, 0.521, 0.1276], ["O", 0.4443, 0.6681, 0.0092], ["O", 0.9866, 0.2753, 0.9188], ["Sm", 0.5272, 0.9634, 0.0406], ["O", 0.6282, 0.1688, 0.6597], ["O", 0.4235, 0.4288, 0.1665], ["Sm", 0.4227, 0.0463, 0.3216], ["O", 0.1696, 0.4381, 0.1986], ["O", 0.9239, 0.3088, 0.6725], ["O", 0.307, 0.3902, 0.4057], ["O", 0.1074, 0.5794, 0.3795], ["Sm", 0.3866, 0.9415, 0.731], ["O", 0.6819, 0.4558, 0.2658], ["O", 0.8772, 0.0796, 0.0756], ["Al", 0.6703, 0.4211, 0.8822], ["O", 0.4222, 0.0893, 0.6056], ["O", 0.3022, 0.8046, 0.6246], ["Al", 0.7259, 0.492, 0.1194], ["O", 0.6626, 0.3802, 0.0378], ["O", 0.9127, 0.5402, 0.6353], ["O", 0.778, 0.8622, 0.7877], ["Sm", 0.0746, 0.4546, 0.7151], ["O", 0.6859, 0.8609, 0.0372], ["O", 0.5732, 0.5738, 0.4415], ["Sm", 0.5447, 0.5615, 0.6365], ["O", 0.5949, 0.2684, 0.4239]]}, "structure_after_r2scan": {"lattice_angstrom": [[11.185, -0.116, 0.096], [-0.116, 11.492, -0.164], [0.096, -0.164, 11.756]], "sites_fractional": [["Al", 0.9836, 0.2665, 0.5647], ["O", 0.6742, 0.6388, 0.0974], ["Al", 0.2402, 0.5118, 0.3351], ["Sm", 0.6171, 0.6999, 0.8774], ["Al", 0.2962, 0.6905, 0.9874], ["Sm", 0.4979, 0.2668, 0.0612], ["O", 0.6786, 0.4109, 0.6309], ["Sm", 0.1695, 0.1816, 0.9021], ["Sm", 0.9248, 0.9866, 0.6246], ["O", 0.1017, 0.365, 0.5414], ["Sm", 0.1106, 0.0223, 0.385], ["O", 0.2653, 0.1484, 0.3916], ["O", 0.5446, 0.5196, 0.8239], ["O", 0.8919, 0.0172, 0.3411], ["O", 0.0163, 0.5502, 0.8772], ["O", 0.0419, 0.127, 0.5443], ["O", 0.9086, 0.2677, 0.2178], ["Al", 0.6108, 0.0664, 0.5427], ["O", 0.0894, 0.9736, 0.9642], ["O", 0.773, 0.5385, 0.889], ["Sm", 0.9729, 0.6745, 0.5027], ["Al", 0.1484, 0.0166, 0.0962], ["O", 0.5197, 0.1989, 0.2338], ["Al", 0.6979, 0.8151, 0.6552], ["Al", 0.1541, 0.9022, 0.8457], ["O", 0.5226, 0.305, 0.8631], ["Sm", 0.7702, 0.1766, 0.3673], ["O", 0.611, 0.9153, 0.5903], ["O", 0.8243, 0.5457, 0.4264], ["O", 0.8695, 0.0809, 0.792], ["O", 0.6402, 0.7066, 0.3297], ["O", 0.2791, 0.5376, 0.9868], ["Sm", 0.9234, 0.6888, 0.7754], ["O", 0.4381, 0.3511, 0.6341], ["Al", 0.2421, 0.6935, 0.7196], ["O", 0.6273, 0.6845, 0.6769], ["Sm", 0.2462, 0.7566, 0.4502], ["Sm", 0.2707, 0.2664, 0.5448], ["Al", 0.6807, 0.5696, 0.3703], ["O", 0.8352, 0.8273, 0.2125], ["O", 0.3006, 0.3073, 0.0034], ["O", 0.2982, 0.5539, 0.7188], ["Al", 0.6152, 0.1872, 0.8311], ["Al", 0.2779, 0.4345, 0.0969], ["O", 0.3024, 0.9916, 0.1024], ["Al", 0.9012, 0.5647, 0.9766], ["O", 0.5158, 0.871, 0.8313], ["O", 0.5781, 0.1066, 0.9511], ["Al", 0.7738, 0.759, 0.0925], ["O", 0.8254, 0.8077, 0.5578], ["O", 0.466, 0.866, 0.2028], ["O", 0.2102, 0.3047, 0.763], ["O", 0.7403, 0.2857, 0.8426], ["Sm", 0.4928, 0.3675, 0.3408], ["Sm", 0.9691, 0.4416, 0.276], ["O", 0.8868, 0.7227, 0.9873], ["O", 0.8704, 0.3245, 0.4779], ["O", 0.074, 0.9439, 0.2038], ["Sm", 0.3641, 0.4148, 0.8385], ["Sm", 0.7342, 0.8709, 0.3911], ["Sm", 0.4847, 0.6678, 0.193], ["O", 0.1142, 0.1632, 0.1016], ["O", 0.0713, 0.8573, 0.4859], ["O", 0.2753, 0.9035, 0.335], ["Sm", 0.8713, 0.9446, 0.9216], ["Al", 0.9597, 0.191, 0.0942], ["O", 0.2318, 0.7633, 0.8605], ["O", 0.6274, 0.0238, 0.3811], ["O", 0.1013, 0.6665, 0.6574], ["O", 0.7763, 0.0807, 0.5386], ["O", 0.018, 0.8715, 0.7759], ["Al", 0.8825, 0.2312, 0.8234], ["O", 0.2507, 0.0137, 0.7966], ["Al", 0.8084, 0.4493, 0.5549], ["Al", 0.3071, 0.8674, 0.1901], ["O", 0.3418, 0.6322, 0.3314], ["Al", 0.5798, 0.2911, 0.6114], ["O", 0.2531, 0.7449, 0.1208], ["Al", 0.9184, 0.9574, 0.2054], ["O", 0.8786, 0.5061, 0.1136], ["O", 0.4526, 0.7196, 0.9985], ["O", 0.9688, 0.2379, 0.9491], ["Sm", 0.509, 0.9331, 0.0108], ["O", 0.5931, 0.1546, 0.6856], ["O", 0.417, 0.4416, 0.1694], ["Sm", 0.4334, 0.0516, 0.3387], ["O", 0.1683, 0.4493, 0.2089], ["O", 0.9516, 0.2986, 0.709], ["O", 0.3124, 0.4081, 0.4148], ["O", 0.1105, 0.5873, 0.3913], ["Sm", 0.4191, 0.9451, 0.6908], ["O", 0.6746, 0.4616, 0.2595], ["O", 0.8828, 0.0521, 0.0964], ["Al", 0.6579, 0.4215, 0.8763], ["O", 0.443, 0.0562, 0.5341], ["O", 0.3307, 0.7758, 0.6248], ["Al", 0.7174, 0.494, 0.121], ["O", 0.6452, 0.399, 0.0291], ["O", 0.9057, 0.5407, 0.6354], ["O", 0.7754, 0.8294, 0.7843], ["Sm", 0.0893, 0.4593, 0.7145], ["O", 0.6954, 0.861, 0.0167], ["O", 0.5665, 0.5146, 0.4534], ["Sm", 0.499, 0.5484, 0.6273], ["O", 0.5964, 0.2356, 0.4709]]}, "run_times": ["r²SCAN and HSE06 on the channel's crystal in our DFT code (4 atoms): 11 s on 16 vCPUs (Intel Xeon).", "melt, quench and vibrations of the glass with PET-MAD, 6 runs (105 atoms): 2,243 to 2,611 s each on 4 vCPUs (AMD EPYC).", "r²SCAN relaxation of the glass in our DFT code, 6 runs (105 atoms): 200 to 678 s each on 16 vCPUs (AMD EPYC, Intel Xeon).", "levels of the glass in our DFT code, once with HSE06 and twice with dielectric-dependent PBE0, 6 runs (105 atoms): 163 to 250 s each on 16 vCPUs (AMD EPYC).", "melt and quench of the insulator on the channel with PET-MAD, 10 runs (292 atoms): 1,273 to 4,472 s each on 16 vCPUs (AMD EPYC).", "r²SCAN relaxation of the stack in our DFT code, 10 runs (382 atoms): 460 to 1,142 s each on 16 vCPUs (AMD EPYC, Intel Xeon)."]}